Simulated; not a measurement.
{"formula": "Sc6CP2Se3", "space_group": "C2/m", "property": "surface energy and work function", "of": {"face": "(0 0 1)", "terminations": ["Sc, with Se at 0.33 Å beneath it as cut", "P, with Sc at 0.72 Å beneath it as cut"]}, "method": {"name": "r²SCAN on a slab", "program": "dft", "known_error": "In our r²SCAN tests, work functions were 0.2 eV too low on average and up to 0.7 (37 faces of 16 crystals), and five elements' mean surface energies within 21% of measurement; compounds' are untested."}, "notes": ["The surface stress is rough: in our test on one face of a metal, it went from 0.8 to 1.9 N/m with the mesh and the thickness.", "The cut breaks 13.2 Sc–Se (2.72 to 2.88 Å), 9.9 Sc–P (2.60 to 2.62 Å) and 3.3 Sc–Sc (3.63 Å) bonds per nm², for the two new faces together.", "The slab's two sides differ, so its energy and stress are their means, and any pair of numbers is in the order of the terminations.", "The slab is bare and stoichiometric. A learned potential (PET-OMat) chose its cut and starting positions, from which r²SCAN relaxed it, with its middle held. A reconstruction may have been missed, and no other thickness was tried."], "structure": {"cell": {"a": 16.459, "b": 3.688, "c": 7.584, "beta": 104.47}, "sites": [["Sc", "4i", 0.1446, 0, 0.0816], ["Sc", "4i", 0.1686, 0, 0.5711], ["Sc", "4i", 0.498, 0, 0.7913], ["C", "2a", 0, 0, 0], ["P", "4i", 0.3343, 0, 0.6694], ["Se", "2c", 0, 0, 0.5], ["Se", "4i", 0.3308, 0, 0.1641]], "relaxed_in": "r²SCAN", "starting_structure": "a calculated one from the Alexandria database", "slab": {"atoms": 24, "thickness_A": 14.7, "surface_cell": {"a": 3.69, "b": 8.43, "gamma": 77.4}}}, "values": {"mean_surface_energy_J_per_m2": 1.6, "work_function_eV": [3.79, 5.16], "mean_tensile_surface_stress_averaged_over_directions_N_per_m": 0.6, "outer_atoms_move_out_from_slab_middle_A": [{"Sc": -0.29}, {"P": 0.11}]}, "ground_state": {"method": "r²SCAN", "program": "dft", "energy_above_hull_meV_per_atom": 19, "magnetic_order": "none"}, "notes_on_the_results": {"notes": ["Another cut of this face gives 1.48 J/m², as the mean of its two sides."]}, "run_times": {"this_property": ["The learned potential PET-OMat, first guess at the structure, which DFT may not use (12 atoms): 8 s on 4 vCPUs (AMD EPYC).", "The learned potential PET-OMat, screening and relaxations of candidate slabs, 3 runs (at most 112 atoms): from 50 s (1 face) to 4.3 min (16 faces) on 16 vCPUs, summing to 6.0 min.", "r²SCAN relaxation in a fixed cell, 4 runs (cell with vacuum): from 36 s (24 atoms, 50 k-points, 5 steps) to 2.3 min (48 atoms, 25 k-points, 5 steps) on 16 vCPUs (Intel Xeon), summing to 6.3 min.", "r²SCAN single point, 8 runs: from 29 s (12 atoms, 1,080 k-points) to 3.0 min (48 atoms, 56 k-points, cell with vacuum) on 16 vCPUs, summing to 12 min.", "Together these used 6.6 vCPU-hours.", "These runs were for 4 cuts of its faces together."]}}